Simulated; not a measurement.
{"formula": "AgVP2Se6", "space_group": "P1", "property": "barrier to an ion's migration", "of": {"ion": "Ag", "charge": 1, "mechanism": "interstitial", "path": "the easiest"}, "method": {"name": "HSE06 in a supercell, on paths from nudged elastic bands in the learned potential PET-OMat", "program": "The DFT code, with UPET 0.3.1 and ASE 3.30 for the paths", "known_error": "In our tests on 21 barriers of charged defects in insulators, nearly all of them vacancies, HSE06 missed the measured one by 0.16 eV on average and was too low in 17, where r²SCAN missed by 0.13 eV; none of those tests was on a magnet."}, "notes": ["The barrier is the least energy, above the lowest form of one isolated interstitial, at which the hops that were found join into an endless path. The energy to make the interstitial, its binding to other defects, and zero-point motion are left out.", "The supercell has 80 atoms and repeats every 8.8 Å, with the crystal's lattice held. The interstitial is made by adding Ag⁺, against a uniform background charge, so no polaron goes with it. The lattice is r²SCAN+rVV10's, and HSE06's own could give another barrier. Nothing is added to HSE06 for the dispersion forces that the ground state's method has. The potential has no notion of charge, so its own energies may be those of another charge.", "The potential's own figures and the hops' lengths come from structures that the learned potential PET-OMat relaxed and DFT didn't. The potential was trained on PBE, and has no notion of charge.", "HSE06 samples the supercell's whole zone with a mesh of 4 k-points.", "The limiting hop is that of DFT's path, and needn't be the one that sets the potential's own barrier.", "The search follows a limited number of forms and hops, and can miss a lower path.", "Fixed settings of the search for hops, unless a run says otherwise: BFGS relaxes the defect's forms to 0.015 eV/Å or for 150 steps, whichever comes first. Each hop is first relaxed halfway along, in up to 5 of the roomiest ways past the atoms in between. Only hops that may bear on a barrier, and a few more, get a band, by one of those ways. Another way gets one only if its middle lies below that band's top, so a lower way can be missed. A band starts with 5 to 9 images between its ends, and has springs of 1 eV/Å² and the improved tangent. FIRE moves it to 0.3 eV/Å or for 25 steps, and then, with its top image climbing and looser limits for the others, to 0.04 eV/Å or for 80 steps. A band that passes a resting place is split there. A top image that hasn't settled is then moved on its own, by BFGS. A hop is given up if its ends relax to other places, if over 0.12 eV/Å is left on its top image, or if an atom jumps over 2.2 Å between images. In a larger cell BFGS relaxes each form and saddle to 0.01 eV/Å or for 110 steps, with a saddle kept from moving along its unstable mode, or along its band if none is found. It counts as lost there if its fastest atom's distance to one of its 4 nearest neighbours changes by over 0.3 Å. Any band still running 120 minutes into the search is stopped, and so is any relaxation at 180 minutes.", "Fixed settings of the denser bands in PET-OMat: up to 12 hops that still have no saddle, and may decide the easiest path or the barrier that was asked for, get such bands from two starts, and keep the lower. Those have 7 to 35 images between their ends, whatever number the run has set, and springs of 5 eV/Å². FIRE moves them whole for up to 250 steps, and only then do their top images climb, by BFGS. They are given up 220 minutes into the search, and in this potential the search's other two limits on time are 180 minutes longer than usual.", "Fixed settings of DFT's correction of a hop: it takes up to 10 quasi-Newton steps, which start from the potential's force constants and move no atom over 0.2 Å. They end once the next is predicted to change the energy by under 0.02 eV, or 0.06 after the last that is allowed, and that change is added. A saddle whose first forces reach 0.15 eV/Å (rms) is also tested by a step off it, if any step is left. HSE06 takes its own such steps after the semilocal functional's, from that one's geometry and force constants wherever it has settled the cell.", "The remaining notes are on the crystal's structure and ground state.", "Without a U, the gap in r²SCAN+rVV10 of a compound with moments on an open d shell can be several times too narrow.", "r²SCAN+rVV10 can choose the wrong magnetic order, or give one to a crystal that really has none."], "caution": "Some of these results are doubtful; see the notes after them.", "values": {"barrier_eV": 0.43, "path_crosses_the_crystal": "along c", "hops_calculated_in_DFT": [{"between": "form B and form H", "length_Å": 2.04, "saddle_above_the_lowest_form_eV": 0.41}, {"between": "form A and form D", "length_Å": 2.58, "direction": "along [101]", "saddle_above_the_lowest_form_eV": 0.43}, {"between": "form E and form E", "atoms_move_in_step": false, "atoms_move_by_Å": [4.17, 1.54, 1.47], "saddle_above_the_lowest_form_eV": 0.43}, {"between": "form E and form F", "atoms_move_in_step": false, "atoms_move_by_Å": [4.61, 1.47], "saddle_above_the_lowest_form_eV": 0.43}, {"between": "form B and form F", "length_Å": 2.32, "saddle_above_the_lowest_form_eV": 0.45}, {"between": "form B and form C", "length_Å": 2.58, "direction": "along [101]", "saddle_above_the_lowest_form_eV": 0.45}, {"between": "form C and form H", "length_Å": 2.18, "saddle_above_the_lowest_form_eV": 0.46}, {"between": "form E and form G", "atoms_move_by_Å": [4.38, 1.54], "saddle_above_the_lowest_form_eV": 0.46}, {"between": "form C and form G", "length_Å": 2.26, "saddle_above_the_lowest_form_eV": 0.49}, {"between": "form D and form F", "length_Å": 2.27, "saddle_above_the_lowest_form_eV": 0.49}, {"between": "form B and form G", "length_Å": 5.62, "saddle_above_the_lowest_form_eV": 0.62}, {"between": "form D and form F", "length_Å": 5.56, "saddle_above_the_lowest_form_eV": 0.62}, {"between": "form C and form G", "length_Å": 5.55, "saddle_above_the_lowest_form_eV": 0.62}], "energy_above_the_lowest_form_eV": {"form B": 0.0, "form A": 0.0, "form D": 0.04, "form C": 0.04, "form E": 0.06, "form H": 0.37}, "neighbours_of_the_moving_ion": {"at_the_limiting_saddle": "3 Se at 2.54 to 2.69 Å, 3 more Se at 3.04 to 3.36 Å and 2 P at 3.36 to 3.42 Å", "nearest_other_atom_there": "Ag at 3.64 Å", "nearest_Se_there_had_they_not_moved": "2.33 to 2.60 Å"}, "by_the_learned_potential_alone": {"barrier_without_size_correction_eV": 0.4, "energies_along_the_limiting_hop_without_size_correction_eV": [0.0, 0.01, 0.03, 0.1, 0.2, 0.3, 0.38, 0.39, 0.36, 0.33, 0.35, 0.4, 0.41, 0.36, 0.25, 0.14, 0.05, 0.02, 0.01], "limiting_hop_bows_by_Å": 1.5}}, "structure": {"cell": {"a": 6.313, "b": 6.318, "c": 7.022, "alpha": 81.91, "beta": 73.29, "gamma": 60.95}, "sites": [["Ag", "1a", 0, 0, 0], ["V", "1a", 0.6994, 0.7005, 0.9998], ["P", "1a", 0.3044, 0.3454, 0.1645], ["P", "1a", 0.3992, 0.3553, 0.8364], ["Se", "1a", 0.08, 0.3854, 0.7493], ["Se", "1a", 0.3068, 0.9992, 0.2553], ["Se", "1a", 0.4654, 0.6709, 0.7554], ["Se", "1a", 0.5928, 0.3883, 0.2455], ["Se", "1a", 0.7404, 0.0046, 0.7371], ["Se", "1a", 0.9214, 0.657, 0.2596]], "relaxed_in": "r²SCAN+rVV10", "starting_structure": "a measured one from the Crystallography Open Database"}, "ground_state": {"method": "r²SCAN+rVV10", "program": "dft", "energy_above_hull_meV_per_atom": 0, "magnetic_order": "ferromagnetic", "kind_of_order_is_decided_in_this_method": false}, "notes_on_the_results": {"notes": ["As the potential relaxes it in this supercell, without DFT, the interstitial can rest in several forms. Form A is at (0.14, 0.01, 0.62), with 4 Se at 2.61 to 2.64 Å, 4 P at 3.79 to 4.03 Å and 1 Ag at 2.88 Å. Form B, which is as low, is at (0.14, 0.01, 0.62), with 4 Se at 2.61 to 2.64 Å, 4 P at 3.80 to 4.03 Å and 1 Ag at 2.89 Å. Form C, which is 0.01 eV higher, is at (0.90, 0.02, 0.38), with 4 Se at 2.60 to 2.64 Å, 4 P at 3.82 to 4.00 Å and 1 Ag at 2.88 Å. Form D, which is 0.01 eV higher, is at (0.90, 0.02, 0.38), with 4 Se at 2.60 to 2.65 Å, 4 P at 3.83 to 4.00 Å and 1 Ag at 2.88 Å. Form E, which is 0.14 eV higher, is a pair of Ag atoms 3.00 Å apart, in place of one on a site of Ag. Form F, which is 0.29 eV higher, is at (0.53, 0.00, 0.50), with 6 Se at 2.62 to 3.02 Å and 2 P at 3.19 to 3.23 Å. Form G, which is 0.29 eV higher, is at (0.53, 0.00, 0.50), with 6 Se at 2.62 to 3.02 Å and 2 P at 3.19 to 3.24 Å. Form H, which is 0.32 eV higher, is at (0.18, 0.71, 0.50), with 6 Se at 2.67 to 2.90 Å and 2 P at 3.21 to 3.31 Å.", "The path also needs 1 other kind of hop, with a lower saddle, which this calculation left to the potential.", "The barrier isn't corrected for the strain between the defect and its periodic copies, which is often worth 0.1 eV. The potential's correction, from a cell of 320 atoms (19.3 Å), wasn't applied, since not every form and saddle could be followed into that cell.", "In the potential, and before any correction for the cell's size, the limiting hop has a resting place on the way, 0.08 eV below the saddle.", "For comparison, r²SCAN+rVV10 by the DFT code puts the limiting saddle 0.47 eV above the same form of the interstitial, in the same supercell, where HSE06 has 0.43.", "The supercell's net moment is 16.0 μB with the interstitial at rest, and 16.0 at the saddle. Each was started from one pattern of spins, and other states of the spins or orbitals, which weren't searched, could shift the barrier.", "On the interstitial as r²SCAN+rVV10 had relaxed it, HSE06 found forces of 0.15 eV/Å (rms), and took 2 steps, which moved atoms by up to 0.14 Å. On the saddle as r²SCAN+rVV10 had relaxed it, HSE06 found forces of 0.16 eV/Å (rms), and took 3 steps, which moved atoms by up to 0.10 Å.", "Of 34 candidate hops, the potential has a finished band for 20. The search dropped 12 of the 34 beforehand, for lying over about 5 eV halfway or for sliding to another resting place. With no correction for the cell's size, it has the limiting hop's top at 0.41 eV. The lowest hops that this calculation left to the potential are one from form B to form E, in which 2 atoms move together, by 1.54 and 1.10 Å, with its top at 0.14 eV; one from form C to form E, in which 2 atoms move together, by 1.47 and 1.03 Å, at 0.14 eV; one from form A to form D, in which 2 atoms move together, by 2.58 and 2.56 Å, at 0.15 eV. Those with no finished band include one from form B to form H, of 4.50 Å, whose roughly relaxed middle lies at 0.75 eV.", "HSE06's barrier was sought only for the easiest path. In the semilocal functional, the easiest path takes 0.45 eV, and joining hops into one network in all three directions takes 0.59 eV, by a calculation that rests partly on structures which only the potential relaxed.", "To the potential this lattice is squeezed, with a mean pressure of 1.5 GPa, which can shift its own values. PET-OMat takes no spins as input, and learned mostly from parallel ones.", "In the supercell the potential has 0.40 eV for the saddle that limits its own easiest path, and on the same structures, with no atom moved, a second potential, MACE-MPA-0, has 0.43 eV.", "The remaining notes are on the crystal's structure and ground state.", "The crystal's relaxation began in space group C2 with 10 atoms in the primitive cell, and didn't keep that symmetry.", "The magnetic order is undecided, since an order that lay near or below parallel spins in rougher runs has no final run on this structure."]}, "run_times": {"this_property": ["PBEsol+U single point, 2 runs (40 atoms, 6 k-points, spin-polarised): 73 to 81 s each on 4 vCPUs (Intel Xeon).", "PBEsol+U search for the lowest filling of the orbitals (40 atoms, 6 k-points, spin-polarised, light settings): 4.8 min on 16 vCPUs (AMD EPYC).", "HSE06 single point, 2 runs (40 atoms, 4 k-points, spin-polarised): 2.4 to 2.5 min each on 16 vCPUs (AMD EPYC).", "HSE06 single point, 73 runs (81 atoms, 4 k-points, spin-polarised, charged cell): 6.2 to 25 min each on 32 vCPUs, summing to 14 h.", "r²SCAN+rVV10 single point, 55 runs (4 k-points, spin-polarised): from 13 s (40 atoms) to 1.9 min (81 atoms, charged cell) on 16 vCPUs (AMD EPYC), summing to 69 min.", "The learned potential PET-OMat, relaxations and nudged elastic bands for an interstitial's hops, then single points of the smaller cell in MACE-MPA-0 (81 atoms, at least 20 paths, minima and saddles relaxed again with 321 atoms): 31 min on 16 vCPUs (Intel Xeon).", "The learned potential PET-OMat, finite-difference Hessian to precondition DFT's steps, 19 runs (81 atoms): 37 to 59 s each on 4 vCPUs, summing to 14 min.", "Together these used 478 vCPU-hours."]}}